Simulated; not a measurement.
{"step": "AlH(CH3)2* → Al(CH3)2* + H*", "covered_by": "F*, 24 in the cell, or 17.2 a nm²", "face": "Al₃Ta(110)", "about": "Part of a network of reactions for the thermal atomic layer deposition of Al3Ta on itself. The slab was cut from the crystal at rev-vdW-DF2's lattice (a = 3.846, c = 8.550 Å), and is 8.1 Å thick, with its lowest 57% of atoms held and Al outermost. In rev-vdW-DF2 it had the lowest surface energy of 23 endings of 9 low-index faces that aren't polar, each in its smallest cell, at chemical potentials midway between those of the film's equilibria with its two neighbouring solids. In rev-vdW-DF2's tests of this slab with Cl, CO and an adatom, a finer k-mesh than the energies' moved an energy of adsorption by up to 0.01 eV (0.7%), a wider cell (where the site was the same) by 0.01 eV (0.6%), and more held layers by 0.04 eV (2.3%), where the percentages are of those energies' mean size.", "method": "Plane-wave PAW DFT in our DFT code. rev-vdW-DF2 made the structures and vibrations, from starts that learned potentials proposed, and r²SCAN+rVV10, optB88-vdW and RPBE are single points on those structures. optB88-vdW is close kin to rev-vdW-DF2, so their agreement shows little. RPBE has no dispersion, so it binds large fragments too weakly, to the slab and to each other. A star marks what is adsorbed. Energies are electronic, with no zero-point energy unless they say so. PET-MAD ran with D3 dispersion. The slab is Al66Ta18, with its lowest 48 atoms held, in a cell of 1.40 nm² by 27.5 Å, with a dipole correction. Its k-mesh is 2×2 shifted for structures and 3×3 for energies, which are extrapolated from a Gaussian smearing of 0.2 eV. Each energy had a search for lower electronic states. rev-vdW-DF2's also tested for a magnet, and the other methods have spin only where it found one. In a bond or a structure the slab's atoms are marked (s) and the layer's (l), and z is from the slab's highest atom under the layer alone. Atoms count as bonded within 1.22 times the sum of their covalent radii plus 0.1 Å, and hollows of different stacking aren't told apart. Wavenumbers are with the slab held still, so by the reduced mass the stretch of a bond to one of its atoms is too low, by up to about half where that atom is much the lighter. The layer is held still too, so the stretch of a heavy atom's bond to one of its light atoms can be several times too low. The layer's copies are spectators, and whatever the equation names is added to them. Every structure has that same count, which stay whole on the slab but are arranged anew, and its energy is taken against the layer alone, as its own search arranged it, which needn't be the lowest way. What is added can squeeze the spectators into the rest of a small cell, which can cost more than on a wide face at this coverage. Only a metal atom that is added, bare or in a complex, may bond to spectators, and not if one of its ligands is their like. Any other bond to one counts as another species, and so as another step. Whether such a layer would form, or last at a process's temperature, isn't tested here. Each reactant and product is at its lowest found, in a cell of its own with the whole layer. But AlH(CH3)2* was sought by landing the free molecule, so a lower form may lie behind a barrier. A path may pass through such a form, and the values still count from the given one.", "the_layer_alone_in_rev-vdW-DF2": {"copies_by_their_bonds": {"F to 2 Al": 17, "F to 2 Al and 1 Ta": 3, "F to 3 Al": 2, "F to 1 Al and 1 Ta": 2}, "it_rebuilds_the_face": "It moves atoms of the slab by up to about 1.6 Å."}, "search": "The learned potential PET-MAD began 18 scans and 40 guesses with the bonds half made, tried tops in 64 further arrangements of the spectators, and refined the lowest.", "known_errors": ["Against 15 barriers of small molecules on Ru, Rh, Ir and NiAl, derived from measurements (three are those of functionals that match molecular beams, one of them RPBE), the mean absolute error was 0.41 eV (46% of the mean size) in rev-vdW-DF2, 0.50 (55%) in r²SCAN+rVV10, 0.35 (39%) in optB88-vdW and 0.16 (18%) in RPBE. On average rev-vdW-DF2 put the 7 from the gas 0.56 eV (77%) too low, the 5 splittings on the surface 0.29 eV (31%) too low and the 3 recombinations 0.28 eV (22%) too high. In rev-vdW-DF2, 29 differences between them of over 0.2 eV (0.87 on average) were 58% off, and 86% had the right sign. So rev-vdW-DF2 missed our pass mark (0.2 eV and 25%, with differences under 50% off and 85% right in sign). RPBE met it. Trends between faces are barely tested. No measured case had a halogen, a precursor or a large ligand, or was on Mo or a silicide.", "In all 26 whole reactions that were checked against tabulated enthalpies (of metal halides, carbonyls and RuO₄), all four methods put the way from the gaseous precursor to the film too far uphill, by a mean 1.6 to 1.9 eV a molecule (47% to 57% of the mean size). Their spread doesn't show this error, and how it's shared among the steps is unknown.", "That check is of clean faces. Among spectators only two values were checked, water's binding among O on Ru and CO's barrier to burning among O on Rh (with 0.44 of a layer, against the measured 0.5), and the mean absolute error was 0.18 eV (20% of the mean size) in rev-vdW-DF2, 0.33 (37%) in r²SCAN+rVV10, 0.18 (21%) in optB88-vdW and 0.27 (30%) in RPBE. These are too few for a pass.", "A lower arrangement may exist. A fragment that is no step's reactant has seldom had such a start.", "Of 161 random states and tops on covered faces, a search twice as long from another seed found one lower by over 0.1 eV for 29 (18%), by 1.12 eV at most, and only a higher one for 25. It found one for 1 of the 2 that had none.", "In 14 random cases with no spin in the narrower cells, VASP's r²SCAN+rVV10 gave the saddles' heights over their two ends within 0.008 eV of this program's on average (1.0% of their mean size), and 0.04 eV at worst."], "outcome": "Its barrier is unknown, which doesn't show that the step is slow. At the top that was found, a spectator had reacted or been pushed off, or an atom of the slab had left its site. That may mean that the layer leaves it no room or reacts with it, or only that the search failed.", "reaction_energy_eV": {"covered": {"r²SCAN+rVV10": -2.32, "optB88-vdW": -2.18, "RPBE": -1.94, "signs": "agree"}, "clean": {"rev-vdW-DF2": 0.65, "r²SCAN+rVV10": 0.77, "optB88-vdW": 0.65, "RPBE": 0.62}}, "notes": ["AlH(CH3)2* is bound differently on the clean face (Al to 2 Al and 1 Ta; C to 1 Al; H to 1 Al), so the two faces' values are of unlike states.", "Al(CH3)2* is bound differently on the clean face (Al to 4 Al and 1 Ta), so the two faces' values are of unlike states."], "doubts": ["Some of these results are doubtful; see the notes after them."], "notes_on_the_results": {"doubts": ["AlH(CH3)2*, with the layer, moves an atom of the slab by about 1.65 Å, so it doesn't simply lie on the face as that was cut.", "In rev-vdW-DF2 5 of 6 starts of AlH(CH3)2* didn't stay as they were. The lowest of those moved an atom of the surface by 2.3 Å, 3.13 eV below the given state, which may be short-lived.", "On PET-MAD 12 of 112 starts of AlH(CH3)2* broke up, so it may split where it reaches the slab, as most of those starts put it in a ready hole in the layer. Its state is only the lowest that stayed whole.", "Al(CH3)2*, with the layer, moves an atom of the slab by about 2.22 Å, so it doesn't simply lie on the face as that was cut.", "H*, with the layer, moves an atom of the slab by about 1.68 Å, so it doesn't simply lie on the face as that was cut.", "The layer itself may not last. In rev-vdW-DF2 a structure of it in which one of the slab's atoms left its site lay 0.58 eV lower, and was set aside."]}, "run_times": ["a search for a fragment's layers with the learned potential PET-MAD (114 atoms): 6,255 s on 16 vCPUs (AMD EPYC).", "anneals by molecular dynamics, and relaxations with a learned potential, and not DFT (108 atoms): 144 s on one shared H100.", "relaxations with a learned potential, and not DFT (108 atoms): 2 s on one shared H100.", "rev-vdW-DF2 relaxation of a slab in our DFT code, 4 runs (108 atoms): 128 to 161 s each on 16 vCPUs (AMD EPYC).", "rev-vdW-DF2 single point on a slab in our DFT code, with a search for lower electronic states, 4 runs (108 to 118 atoms): 47 to 805 s each on 16 vCPUs (AMD EPYC, Intel Xeon).", "a search for a fragment's poses with the learned potential PET-MAD (94 atoms): 1,021 s on 16 vCPUs (Intel Xeon).", "a search for a step's saddles with the learned potential PET-MAD, 2 runs (94 to 118 atoms): 479 to 2,599 s each on 16 vCPUs (AMD EPYC, Intel Xeon).", "a search for a fragment's poses among spectators with the learned potential PET-MAD (118 atoms): 4,356 s on 16 vCPUs (Intel Xeon).", "rev-vdW-DF2 search for a saddle and its ends in our DFT code, with the learned potential PET-MAD choosing the steps (118 atoms): 734 s on 16 vCPUs (Intel Xeon).", "r²SCAN+rVV10 single point on a slab in our DFT code, with a search for lower electronic states, 2 runs (108 to 118 atoms): 272 to 571 s each on 16 vCPUs (Intel Xeon).", "optB88-vdW single point on a slab in our DFT code, with a search for lower electronic states, 2 runs (108 to 118 atoms): 62 to 108 s each on 16 vCPUs (AMD EPYC, Intel Xeon).", "RPBE single point on a slab in our DFT code, with a search for lower electronic states, 2 runs (108 to 118 atoms): 60 to 74 s each on 16 vCPUs (Intel Xeon).", "rev-vdW-DF2 force constants of an adsorbate by finite differences in our DFT code, 2 runs (118 atoms): 685 to 767 s each on 16 vCPUs (Intel Xeon)."]}